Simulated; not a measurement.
{"formula": "MgNi3Si6", "space_group": "R-3m", "property": "electric field gradients and quadrupole couplings", "method": {"name": "r²SCAN", "program": "our DFT code", "known_error": "In our tests on 74 crystals, 83 quadrupole couplings of various elements lay typically 10% from the measured ones, and within 25% four times in five, though small ones can be far off."}, "notes": ["The gradients are for atoms at rest. Vzz is the tensor's principal value of largest size. A coupling is the size of eQVzz/h, for the isotope's tabulated quadrupole moment Q (Stone, IAEA, INDC(NDS)-0833, 2021). A site's number counts its element's sites in the structure's order."], "caution": "Some of these results are doubtful; see the notes after them.", "structure": {"cell": {"a": 3.779, "c": 34.291}, "sites": [["Mg", "3a", 0, 0, 0], ["Ni", "3b", 0, 0, 0.5], ["Ni", "6c", 0, 0, 0.0776], ["Si", "6c", 0, 0, 0.1441], ["Si", "6c", 0, 0, 0.28], ["Si", "6c", 0, 0, 0.4311]], "relaxed_in": "r²SCAN", "starting_structure": "a guess, made by putting other elements into another crystal's structure, and relaxing or resizing it with learned potentials"}, "values": {"sites": {"Mg": {"Vzz_1e21_V_per_m2": -1.95, "asymmetry": 0.0, "Vzz_axis": "along c (towards a neighbouring Ni)", "isotope": "25Mg", "quadrupole_coupling_size_MHz": 9.37, "highest_NQR_line_MHz": 2.81}, "Ni1": {"Vzz_1e21_V_per_m2": null}, "Ni2": {"Vzz_1e21_V_per_m2": 0.79, "asymmetry": 0.0, "isotope": "61Ni", "quadrupole_coupling_size_MHz": 3.08, "highest_NQR_line_MHz": 1.54}, "Si1": {"Vzz_1e21_V_per_m2": -0.34, "asymmetry": 0.0}, "Si2": {"Vzz_1e21_V_per_m2": 0.91, "asymmetry": 0.0}, "Si3": {"Vzz_1e21_V_per_m2": 1.45, "asymmetry": 0.0}}}, "ground_state": {"method": "r²SCAN", "program": "our DFT code", "energy_above_hull_meV_per_atom": 0, "magnetic_order": "none"}, "notes_on_the_results": {"notes": ["In 10²¹ V/m², Vzz comes out as −0.17 (asymmetry 0.00) at Ni1. That isn't given as a value, since it changes much with the k-points.", "The gradient at Ni2 is less sure than the known error says. In our repeats of gradients over 0.3 × 10²¹ V/m² that passed our other checks, our DFT code's and VASP's sizes differed by over a quarter at 17 of 48 sites of Ni and 12 of 44 of Ir, against 4% of all others.", "At Ni2, Si1, Si2 and Si3, a coarser mesh of k-points may change the gradient by up to a quarter, or by 0.04 × 10²¹ V/m² where it is small."]}, "run_times": {"this_property": ["Our DFT code, r²SCAN single point with electric field gradients, 2 runs (10 atoms): 8 s (1,568 k-points) and 14 s (3,456 k-points) on 16 vCPUs (AMD EPYC)."]}}